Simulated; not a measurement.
{"formula": "Pd3Ag", "space_group": "Cmmm", "property": "electric field gradients and quadrupole couplings", "method": {"name": "r²SCAN", "program": "our DFT code", "known_error": "In our tests on 74 crystals, none a known magnet or with a U, 83 quadrupole couplings lay typically 10% from the measured ones, but small ones can be far off, and in four salts with nearly degenerate d orbitals Fe's Mössbauer splittings were mostly 1.6 to 3 times too large."}, "notes": ["The gradients are for atoms at rest. Vzz is the tensor's principal value of largest size. A coupling is the size of eQVzz/h, for the isotope's tabulated quadrupole moment Q (Stone, IAEA, INDC(NDS)-0833, 2021). A site's number counts its element's sites in the structure's order.", "The gradients are those of the magnetic state, whose order, uneven filling of the orbitals or slight distortion can give a site a gradient or an asymmetry that the structure's symmetry forbids. Where it makes a site's atoms differ, the largest is given. An NQR line leaves out the hyperfine field of that order, which would split it."], "caution": "Some of these results are doubtful; see the notes after them.", "values": {"sites": {"Pd1": {"Vzz_1e21_V_per_m2": -1.49, "asymmetry": 0.23, "Vzz_axis": "along a (towards a neighbouring Ag)", "isotope": "105Pd", "quadrupole_coupling_size_MHz": 23.8, "highest_NQR_line_MHz": 7.08}, "Pd2": {"Vzz_1e21_V_per_m2": -3.38, "asymmetry": 0.24, "Vzz_axis": "at 90° to its shortest bond (to Pd)", "isotope": "105Pd", "quadrupole_coupling_size_MHz": 54.0, "highest_NQR_line_MHz": 16.0}, "Ag": {"Vzz_1e21_V_per_m2": 1.84, "asymmetry": 0.11}}}, "structure": {"cell": {"a": 5.553, "b": 8.033, "c": 2.77}, "sites": [["Pd", "2a", 0, 0, 0], ["Pd", "4f", 0.25, 0.25, 0.5], ["Ag", "2b", 0.5, 0, 0]], "relaxed_in": "r²SCAN", "starting_structure": "a calculated one, made by putting other elements into a structure from the Materials Project or the Crystallography Open Database and relaxing it with the learned potential PET-OMat"}, "ground_state": {"method": "r²SCAN", "program": "our DFT code", "energy_above_hull_meV_per_atom": 5, "magnetic_order": "ferromagnetic", "kind_of_order_is_decided_in_this_method": false}, "notes_on_the_results": {"notes": ["By Löwdin's projections, Pd1's d orbitals hold 9.33 electrons, and dxy + dx²−y² − (dxz + dyz)/2 − dz² is −0.07, with z along the axis of Vzz; Pd2's d orbitals hold 9.37 electrons, and dxy + dx²−y² − (dxz + dyz)/2 − dz² is −0.11, with z along the axis of Vzz. These counts move charge from anions to cations, so they compare only between sites with like neighbours, and to about 0.03 electron. A positive imbalance makes Vzz more positive, but uneven p orbitals, which aren't counted, often outweigh it.", "The gradient at Pd1 and Pd2 is what is left of large parts that cancel. In our repeats of gradients over 0.3 × 10²¹ V/m² that passed our other checks, our DFT code's and VASP's sizes differed by over a quarter at 3 of 36 sites of Pd and 12 of 55 of Pt.", "At Ag, a coarser mesh of k-points may change the gradient by up to a quarter, or by 0.04 × 10²¹ V/m² where it is small.", "The remaining notes are on the crystal's structure and ground state.", "The magnetic order is undecided, since the lowest states are too close to rank with confidence. DFT often gives a metal weak moments that the real one lacks, so this one's may not be real."]}, "run_times": {"this_property": ["Our DFT code, r²SCAN single point with electric field gradients, 2 runs (4 atoms, spin-polarised): 50 s (6,000 k-points) and 2.4 min (16,000 k-points) on 16 vCPUs (AMD EPYC).", "Our DFT code, r²SCAN single point (4 atoms, 3,456 k-points, spin-polarised): 47 s on 16 vCPUs (AMD EPYC).", "Together these used 64 vCPU-minutes."]}}